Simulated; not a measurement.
{"formula": "Ti2VNiIr2Al2", "space_group": "P-4m2", "property": "magnetic ordering temperature, exchange couplings and magnons", "method": {"name": "r²SCAN linear response, with a classical Monte Carlo", "program": "The DFT code and UppASD 6.0.2"}, "notes": ["These values belong to the calculated collinear order, which may well not be the real one, and another order would have others.", "The spins are turned slightly, with all the electrons free to relax, and the energy is mapped on E = −Σ J e·e over pairs of unit vectors, so a positive J favours parallel spins.", "The model leaves out anisotropy, which can hold a collinear order against a small gain.", "The Curie–Weiss temperature is much rougher than an ordering temperature, and can have the wrong sign where couplings compete.", "A coupling's neighbours are the number of such pairs that an atom of its first site has, on average.", "The values leave out spin–orbit coupling.", "The remaining notes are on the crystal's structure and ground state.", "The ground state's two gaps alone don't show whether spin–orbit coupling has inverted the bands.", "r²SCAN can choose the wrong magnetic order, or give one to a crystal that really has none."], "caution": "The crystal's structure or ground state is in some doubt; see the notes after the results.", "structure": {"cell": {"a": 4.289, "c": 6.096}, "sites": [["Ti", "2g", 0, 0.5, 0.2535], ["V", "1a", 0, 0, 0], ["Ni", "1c", 0.5, 0.5, 0.5], ["Ir", "1b", 0.5, 0.5, 0], ["Ir", "1d", 0, 0, 0.5], ["Al", "2g", 0, 0.5, 0.7406]], "relaxed_in": "r²SCAN", "starting_structure": "a calculated one from the Open Quantum Materials Database"}, "values": {"neel_temperature_K": null, "mean_field_temperature_K": null, "curie_weiss_temperature_K": -246, "model_keeps_the_order": false, "magnon_bandwidth_meV": null, "mean_spins_with_what_they_induce_μB": {"V": 2.59, "Ni": 1.12}, "chief_couplings": [{"pair": "V–V", "distance_Å": 4.29, "neighbours": 4, "spins": "half opposed", "J_meV": 17.5}, {"pair": "V–V", "distance_Å": 6.06, "neighbours": 4, "spins": "opposed", "J_meV": -14.1}, {"pair": "V–V", "distance_Å": 6.1, "neighbours": 2, "spins": "opposed", "J_meV": -10.8}, {"pair": "V–Ni", "distance_Å": 4.3, "neighbours": 8, "spins": "half opposed", "J_meV": {"from": -12.1, "to": -8.7}}, {"pair": "Ni–Ni", "distance_Å": 6.06, "neighbours": 4, "spins": "opposed", "J_meV": -10.6}, {"pair": "Ni–Ni", "distance_Å": 6.1, "neighbours": 2, "spins": "opposed", "J_meV": -11.5}]}, "ground_state": {"method": "r²SCAN", "program": "dft", "energy_above_hull_meV_per_atom": 0, "magnetic_order": "antiferromagnetic"}, "notes_on_the_results": {"notes": ["In this calculation it is an insulator, with a gap of 0.19 eV. That is judged on a k-mesh, between whose points so narrow a gap may close. The moment on Ti (0.25 μB) counts as induced, and not as a spin. Induced moments are by Hirshfeld's partitioning.", "All of one atom's couplings add up to: V +85.3, Ni +78.3 meV. In such a sum each counts as positive where it favours this order. The model fades them out between 7 and 14 Å, and each sum is of the faded ones, though the chief couplings are given whole. Pairs that the crystal's symmetry relates have different couplings in this order, which no Heisenberg model on a rigid lattice would give. The couplings are therefore averaged, and then add up to: V +83.5, Ni +74.4 meV. In the model, parallel spins lie 90 meV per spin above this order, with the structure held.", "Cooling periodic samples in UppASD finds nothing that counts as another order, but minimising the model's energy in our own scripts finds a coplanar state, such as a spiral, 0.25 meV per spin below this order. That gain is 0.6% of that state's energy. In that state the V–Ni pairs at 4.30 Å that are opposed in this order have a mean cosine of 0.00, and the V–Ni pairs at 4.30 Å that are parallel in this order have a mean cosine of 0.00. That is for the averaged couplings. With those that were calculated, a small turn lowers this order's energy.", "In a classical Monte Carlo (UppASD) a sample that wasn't shaped for the lower state orders at 171 K, against 323 K in mean field. Since that state isn't the collinear order that was calculated, neither of its temperatures is given as a value. Couplings from small turns may not hold so far from the calculated order, so they suggest only that turning some spins would lower it.", "The response is on a k-mesh of 128 points, with a smearing of 0.05 eV. The DFT code warned that this smearing is too wide for a gap on that mesh, so the couplings may be far from those at 0 K.", "With the same couplings, quantum spins that all had one S would have mean-field and Curie–Weiss temperatures (S + 1)/S times as large as these classical ones. But the model's moments differ in size, and if the real spins do too, no such factor holds.", "For Cr, Mn, Fe and Ni, r²SCAN's couplings are usually too strong (judging by Alaei et al., arXiv:2504.15764). Classical spins order too low, which partly hides that in the temperature.", "The remaining notes are on the crystal's structure and ground state.", "In its magnetic order, a distortion shifts atoms by up to 0.01 Å, which is averaged out in the structure that is given.", "Calculated moments can open a gap as narrow as this crystal's in one that is really a metal, as r²SCAN's do in TaSe₂, though a real gap may also be wider."]}, "run_times": {"this_property": ["r²SCAN single point (16 atoms, 80 k-points, spin-polarised, light settings): 10 s on 16 vCPUs (AMD EPYC).", "r²SCAN single point with exchange couplings (16 atoms, 128 k-points, spin-polarised): 4.8 min on 16 vCPUs (Intel Xeon).", "UppASD, classical Heisenberg Monte Carlo temperature scan with the model's ground state (4 spins and 400 couplings per cell, supercells of some thousands of spins): 3.2 min on 2 vCPUs (AMD EPYC).", "Together these used 86 vCPU-minutes."]}}